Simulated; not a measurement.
{"formula": "MgCd2ZnTe4", "space_group": "I-4", "property": "point defect", "of": {"defect": "N on Te's site"}, "method": {"name": "DD-RSH-CAM supercell at one k-point, with the atoms held where r²SCAN+rVV10 left them after a search in PBEsol, and corrected for its size", "program": "VASP 6.6.1, with our DFT code for the band gap and the permittivities, and pydefect 0.10.1 for the correction", "known_error": "Four deep acceptors' levels were 0.4 to 1.2 eV deeper than measured."}, "notes": ["Charges from +1 to −1 were calculated, in a supercell of 48 atoms whose images lie 11.9 Å apart. There, at one mean-value k-point, away from Γ, VASP relaxed eight defect structures with PBEsol, and then, with r²SCAN+rVV10, the best at each charge that the defect held. A relaxation stops, often at its first step in the second functional, once it is predicted to gain under 4 meV more in the first or 8 meV in the second, and that gain is counted. One that runs out of steps may have up to 50 meV left. The size correction (after Kumagai and Oba) uses a static permittivity of 9.5 to 9.6 by axis.", "VASP then ran DD-RSH-CAM on four of the defect's structures and on the perfect cell, with the atoms held. Those are the states that were stable in r²SCAN or might become so, and the hybrid hasn't tested any other charge. The valence-band top is the perfect cell's highest level, moved by r²SCAN's step from its k-point to the true top, and the gap of 2.6 eV is DD-RSH-CAM's by our DFT code. These values leave out spin–orbit coupling, which narrows the ground state's gap by 0.26 eV. DD-RSH-CAM's share of exact exchange falls from 100% at short range to 15% at long range, which is the inverse of the crystal's electronic permittivity, and is half way between at 0.4 Å.", "Only the nearest neighbours are listed, so longer bonds may be left out.", "The remaining notes are on the crystal's structure and ground state.", "The gap in r²SCAN+rVV10 is typically 20 to 30% too narrow, by our tests.", "With spin–orbit coupling a gap in r²SCAN+rVV10 is usually too narrow, so it needn't be nearer the real one than the gap without."], "structure": {"cell": {"a": 6.387, "c": 12.766}, "sites": [["Mg", "2a", 0, 0, 0], ["Cd", "2b", 0, 0, 0.5], ["Cd", "2c", 0, 0.5, 0.25], ["Zn", "2d", 0, 0.5, 0.75], ["Te", "8g", 0.2345, 0.2593, 0.8711]], "relaxed_in": "r²SCAN+rVV10", "starting_structure": "a calculated one from the Open Quantum Materials Database"}, "values": {"host_band_gap_eV": 2.62, "stable_charges": [1, 0, -1], "transition_levels": [{"charges": "+1/0", "above_valence_band_eV": 0.17, "below_conduction_band_eV": 2.45}, {"charges": "0/-1", "above_valence_band_eV": 0.49, "below_conduction_band_eV": 2.13}]}, "ground_state": {"method": "r²SCAN+rVV10", "program": "our DFT code", "energy_above_hull_meV_per_atom": 8, "magnetic_order": "none"}, "notes_on_the_results": {"notes": ["As the Fermi level rises through the gap, the defect's charge goes from +1 to 0, then −1. (+1/0) lies 0.17 eV above the valence-band top and 2.45 eV below the conduction-band bottom. (0/−1) lies 0.49 eV above the valence-band top and 2.13 eV below the conduction-band bottom.", "Counting from the valence-band top, the study from r²SCAN+rVV10's energies, in HSE06's gap of 2.1 eV, has (0/−1) shallow, about 0.1 eV from the valence-band top by a hydrogen-like model.", "At a charge of −1, it has 1 Zn at 1.95 Å, 1 Mg at 2.03 Å and 2 Cd at 2.23 Å, where Te had 1 Zn at 2.64 Å, 1 Mg at 2.77 Å and 2 Cd at 2.82 Å, and one Zn atom has moved 0.7 Å towards the defect's site. At a charge of 0, with one unpaired electron and 87% of the atoms' spin on one N, it has 1 Zn at 1.92 Å, 1 Mg at 2.03 Å and 1 Cd at 2.18 Å, where Te had 1 Zn at 2.64 Å, 1 Mg at 2.77 Å and 2 Cd at 2.82 Å (of which 1 Cd is now 4.12 Å away), and lies 0.6 Å off the site. At a charge of +1, it has 1 Zn at 1.99 Å, 1 Mg at 2.08 Å, 1 Te at 2.19 Å and 1 Cd at 2.28 Å, where Te had 1 Zn at 2.64 Å, 1 Mg at 2.77 Å and 2 Cd at 2.82 Å (of which 1 Cd is now 4.79 Å away), and lies 1.3 Å off the site, and one Te atom has moved 1.0 Å towards the defect's site."]}, "run_times": {"this_property": ["Our DFT code, r²SCAN DFPT permittivity and Born charges with their ground state (8 atoms, 75 k-points, 7×7×7 k-mesh for the density and further k-points of its own for the field's response): 54 s on 16 vCPUs (AMD EPYC).", "Our DFT code, RPA@r²SCAN dielectric matrix at one q-point with its ground state (8 atoms, 4 k-points, 1,086 empty bands, 150 eV screening cutoff): 30 s on 16 vCPUs (AMD EPYC).", "Our DFT code, DD-RSH-CAM single point (8 atoms, 32 k-points): 46 s on 16 vCPUs (AMD EPYC).", "Our DFT code, DD-RSH-CAM's screened stand-in single point with band energies (8 atoms, 32 k-points, bands at 1 k-point): 54 s on 16 vCPUs (AMD EPYC).", "Our DFT code, r²SCAN single point, 2 runs (8 atoms): 14 s (128 k-points) and 20 s (32 k-points) on 4 vCPUs.", "Our DFT code, r²SCAN single point with band energies (8 atoms, 32 k-points, bands at 49 k-points): 5 s on 16 vCPUs (AMD EPYC).", "Our DFT code, r²SCAN single point with band energies, 2 runs (8 atoms): 6 s (75 k-points, bands at 4 k-points) and 12 s (32 k-points, bands at 13 k-points) on 4 vCPUs.", "Our DFT code, HSE06 single point with band energies (8 atoms, 32 k-points, bands at 1 k-point): 43 s on 16 vCPUs (Intel Xeon).", "Our DFT code, r²SCAN DFPT Γ-point phonons, permittivity and Born charges with their ground state (8 atoms, 75 k-points, 7×7×7 k-mesh for the density and further k-points of its own for the field's response): 3.4 min on 4 vCPUs (Intel Xeon 6975P-C).", "pydefect, finite-size charge corrections, 12 runs: 2 to 4 s each on 4 vCPUs, summing to 26 s.", "Its runs, timed or not, include those on the perfect crystal, and the semilocal search for the defect's structures."]}}